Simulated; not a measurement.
{"formula": "RbPtAtO6", "space_group": "P312", "property": "electric field gradients and quadrupole couplings", "method": {"name": "r²SCAN", "program": "dft", "known_error": "In our tests on 74 crystals, 83 quadrupole couplings of various elements lay typically 10% from the measured ones, and within 25% four times in five, though small ones can be far off."}, "notes": ["The gradients are for atoms at rest. Vzz is the tensor's principal value of largest size. A coupling is the size of eQVzz/h, for the isotope's tabulated quadrupole moment Q (Stone, IAEA, INDC(NDS)-0833, 2021).", "Spin–orbit coupling is left out, which can move the gradients at and beside Pt and At. In our tests it moved some heavy elements' by next to nothing, and Bi's in Bi₂Se₃ by over half.", "We haven't compared a gradient at At with measurement, so the known error doesn't cover it.", "The remaining notes are on the crystal's structure and ground state.", "Nearly all the compounds of At from which the hull is built are copies of like elements' compounds, so a missing competing phase is likelier than usual.", "Spin–orbit coupling, left out unless a result names it, is strong in At. In our r²SCAN tests it raised four astatides' formation energies by 0.2 eV per At atom, lowered KAtF₄'s by as much, and narrowed the astatides' gaps by up to 0.9 eV.", "In our tests on compounds of Rh, Ir, Pd, Pt or Au with oxygen or a halogen, the gap in r²SCAN was typically 30 to 50% narrower than HSE06's, which may itself be too wide."], "values": {"sites": {"Rb": {"Vzz_1e21_V_per_m2": -7.14, "asymmetry": 0.0, "Vzz_axis": "along c", "isotope": "87Rb", "quadrupole_coupling_size_MHz": 23.0, "highest_NQR_line_MHz": 11.5}, "Pt": {"Vzz_1e21_V_per_m2": null}, "At": {"Vzz_1e21_V_per_m2": 20.8, "asymmetry": 0.0}, "O": {"Vzz_1e21_V_per_m2": -14.8, "asymmetry": 0.61, "isotope": "17O", "quadrupole_coupling_size_MHz": 9.19, "highest_NQR_line_MHz": 2.59}}}, "structure": {"cell": {"a": 5.342, "c": 6.393}, "sites": [["Rb", "1a", 0, 0, 0], ["Pt", "1d", "1/3", "2/3", 0.5], ["At", "1f", "2/3", "1/3", 0.5], ["O", "6l", 0.0094, 0.372, 0.6719]], "relaxed_in": "r²SCAN", "starting_structure": "a guess, made by putting other elements into another crystal's structure, with its cell estimated from like compounds, by learned potentials and a fit to DFT's volumes"}, "ground_state": {"method": "r²SCAN", "program": "dft", "energy_above_hull_meV_per_atom": 82, "magnetic_order": "none"}, "notes_on_the_results": {"notes": ["In 10²¹ V/m², Vzz comes out as +3.5 (asymmetry 0.00) at Pt. That isn't given as a value, since it's what is left of large parts that cancel, on which our codes have disagreed."]}, "run_times": {"this_property": ["r²SCAN single point with electric field gradients (9 atoms, 294 k-points): 23 s on 4 vCPUs (Intel Xeon)."]}}